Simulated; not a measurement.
{"material": "amorphous Ti₄₇Zr₂₇Al₂₆", "nominal_atomic_percent": {"Al": 26.0, "Ti": 47.0, "Zr": 27.0}, "how_its_cells_were_made": "The learned potential PET-MAD-S 1.6 cooled 6 melts of about 100 atoms (starting temperature 2000 to 2400 K) at 22 to 210 K/ps, with its pressure corrected to DFT's, to 45% of their starting temperature, and then to 300 K in a few ps. VASP, in r²SCAN at one k-point, without spin, then relaxed each glass's atoms and volume at 0 K. So fast a quench leaves more disorder than a real glass has, and the composition may really crystallise or unmix.", "cell": "Number 4 of 6. One cell's values scatter about the glass's.", "atoms_in_the_cell": {"Al": 26, "Ti": 47, "Zr": 27}, "structure": {"method": "A learned potential's quench, relaxed in r²SCAN by VASP.", "cubic_cell_side_angstrom": 12.28, "positions_angstrom": {"Al": [[0.1, 8.3, 6.26], [8.34, 8.61, 11.41], [3.8, 5.48, 11.83], [12.14, 10.96, 4.89], [5.81, 5.82, 3.23], [8.69, 11.08, 11.6], [12.28, 1.48, 10.55], [11.79, 3.39, 6.32], [11.96, 9.2, 2.12], [2.92, 4.77, 7.41], [4.05, 9.6, 2.62], [8.95, 0.29, 7.46], [8.73, 3.43, 10.49], [5.21, 3.24, 2.69], [3.72, 10.27, 0.24], [3.34, 8.16, 11.06], [0.3, 5.72, 0.87], [6.08, 6.9, 11.11], [9.73, 2.07, 2.53], [4.31, 2.79, 0.23], [2.34, 12.12, 4.55], [6.77, 11.18, 3.68], [1.89, 9.33, 4.24], [10.34, 12.08, 9.68], [11.2, 6.79, 9.61], [0.62, 11.19, 9.69]], "Ti": [[8.15, 0.01, 1.6], [1.02, 9.46, 11.82], [2.11, 7.84, 1.33], [4.59, 1.39, 4.63], [6.3, 4.86, 0.67], [4.73, 2.57, 7.66], [4.46, 9.0, 8.08], [4.8, 1.4, 10.09], [10.87, 7.62, 12.21], [1.57, 3.43, 12.19], [1.65, 4.86, 5.02], [10.99, 11.88, 2.48], [6.67, 0.53, 6.04], [4.82, 7.46, 1.19], [3.93, 6.49, 9.15], [10.87, 10.38, 7.38], [11.53, 11.27, 0.04], [4.02, 4.5, 4.92], [1.52, 11.28, 1.98], [9.79, 1.45, 11.96], [2.41, 1.07, 8.92], [7.24, 2.45, 0.54], [10.26, 8.86, 4.69], [5.7, 5.08, 7.65], [7.55, 2.78, 8.02], [3.91, 0.11, 6.88], [1.45, 6.0, 10.57], [5.81, 9.52, 10.59], [3.23, 3.62, 9.92], [0.81, 3.36, 8.72], [6.48, 9.87, 1.06], [6.58, 8.5, 3.45], [10.26, 6.77, 2.57], [2.66, 7.37, 6.46], [7.76, 1.0, 9.99], [8.74, 6.17, 10.53], [10.33, 2.38, 8.64], [9.88, 7.79, 7.36], [12.21, 1.52, 1.07], [3.48, 7.19, 3.74], [2.97, 5.12, 2.14], [7.17, 1.55, 3.51], [0.37, 5.84, 7.57], [12.05, 1.39, 4.31], [8.19, 4.36, 2.96], [10.77, 9.4, 10.19], [3.33, 10.79, 9.83]], "Zr": [[1.9, 10.54, 7.06], [2.31, 2.23, 2.69], [9.65, 4.51, 0.7], [4.61, 0.18, 2.11], [9.44, 11.9, 4.67], [7.02, 7.5, 8.39], [5.4, 7.16, 5.8], [6.07, 4.11, 10.29], [7.65, 9.66, 6.04], [9.1, 9.61, 2.1], [9.25, 2.63, 5.45], [2.16, 2.28, 6.13], [8.38, 10.1, 8.88], [11.96, 3.88, 2.93], [2.4, 0.53, 11.92], [5.91, 12.19, 11.85], [5.89, 11.5, 8.48], [4.57, 10.16, 5.31], [0.65, 6.86, 3.68], [9.39, 4.96, 7.83], [11.39, 4.27, 10.82], [12.15, 0.63, 7.28], [7.8, 6.94, 1.29], [6.54, 3.75, 5.39], [1.27, 8.39, 8.96], [10.78, 5.79, 5.2], [8.2, 6.65, 5.02]]}}, "density": {"method": "The volume that VASP's r²SCAN gave after the learned potential's quench.", "known_error": "Against 31 measured amorphous metals it was 3% high on average, and its root-mean-square error in a change was 9%.", "g_per_cm3": 4.86}, "resistivity": {"method": "Calculated by the Kubo–Greenwood formula, in r²SCAN without spin, by our plane-wave PAW DFT code, at 500 eV on a shifted 3×3×3 mesh. The formula's delta function is broadened to a half-width of 0.1 eV at 1/e of its height. The conductivity is averaged over the axes. The structure is VASP's relaxed one, with no thermal motion, so the temperature enters only by the Fermi function. Spin–orbit coupling, localisation beyond the cell, and a real sample's impurities, voids and surfaces are left out.", "known_error": "It narrowly missed our bar on 93 measured amorphous metals with under 40% of Mn, Fe and Co. It was about 10% low on average, and the root-mean-square error of the logarithm was 26% (32% among films), against 53% for one constant. By a split made afterwards, the 71 that are based on transition metals give 21% against 28%, with 83% of clearly different pairs in the right order, where our bar is 85%. All ten that measure over 300 µΩ cm came out at 0.4 to 0.7 of that. Only one of the 93 held nitrogen, and none was a boride or phosphide of an early transition metal.", "cautions": ["Some of these results are doubtful; see the notes after them."], "at_300_k_microohm_cm": 181.0, "at_other_broadenings_microohm_cm": {"0.05 eV": 190.0, "0.2 eV": 176.0, "0.4 eV": 165.0}, "notes_on_the_results": {"cautions": ["In this cell, the program found no broadening at which the conductivity is level at 300 K.", "Among the checked alloys that were calculated at 100 to 200 µΩ cm, one constant did as well as this method (22%), so a small difference from another such alloy may not be real."]}}, "density_of_states": {"method": "Our sums over the same levels, in r²SCAN without spin, by our plane-wave PAW DFT code, each broadened by exp(−x²/s²) with s = 0.15 eV, and counting both spins.", "known_error": "It wasn't checked against measurements. A measured Sommerfeld coefficient is larger than the bare one, by the electrons' coupling to vibrations and spins.", "at_the_fermi_level_per_ev_and_atom": 1.0}, "run_times": ["r²SCAN ground state and Kubo–Greenwood sums in our DFT code (100 atoms): 216 s on 16 vCPUs (AMD EPYC)."]}